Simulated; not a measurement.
{"material": "amorphous SiO₂/largely crystalline HfO₂ with an oxide layer of 75% Tc and 25% B", "family": "dipole layers between amorphous silica and largely crystalline hafnia", "design": {"dopant": "B", "codopant": "Tc", "share": 75}, "added_cations_1e14_per_cm2": {"B": 1.81, "Tc": 5.44}, "method": "Learned potentials made this structure. NEP89 quenched the two films, and PET-MAD relaxed them, and then, with every mass set to 25 u, melted the middle of the stack at 5000 K, held it at 3200 K for 4.5 ps, cooled it to 1400 K in 9 ps and then to 100 K, and relaxed it. r²SCAN at 500 eV (PAW, Γ point, dipole correction) then relaxed it for up to 12 steps, towards 0.12 eV/Å. Atoms tagged 0 stayed where the potentials put them, and those tagged 2 moved as one body. The undoped stacks' and crystalline oxides' values were calculated beforehand in the DFT code, with the same PAW files. A threshold shift is the vacuum step of a blank, which is the same stack with a layer of HfO₂, less this stack's. In trials with Tc alone, no chain of bonds joined the silica to the hafnia in 8 of 11 cells. The shift of such a cell is that of two separate faces with the oxide between them, and not of a bonded gate stack.", "check_against_measurements": "This method missed its check: for six elements, differences between mean shifts were 0.32 V off, where 0.25 was allowed and predicting no change gives 0.44. That supports a large change's direction, and not its size. The other quantities are unchecked. No measured shift was compared for B. No measured shift was compared for Tc.", "limits": "There is no silicon channel, gate metal or fixed charge, and the layer was put at the interface by hand. The potentials have no explicit long-range electrostatics. PET-MAD's energies favour large dipoles more than r²SCAN's do, so it probably exaggerates differences between layers. The slab's free faces can set its gap. The melt's height is fixed by an assumed volume for each oxide, which the added thickness mostly repeats.", "note": "This is one small glass. Its step scatters from glass to glass by 0.6 to 1.2 V, depending on the layer, so only the mean of many is a prediction. A state's shares are as the DFT code divides it among the atoms, and another division would give other shares.", "zero_of_the_shifts": "The blank only adds HfO₂ to HfO₂, which should shift nothing, yet its vacuum step lies 0.26 ± 0.05 V from that of the stack with no layer, for an unknown cause. So the zero of these shifts is unsure by about that much, and those from the blank were mostly more negative than the measured ones.", "r2SCAN": {"vacuum_step_hafnia_less_silica_eV": -2.137, "slab_gap_eV": 1.035, "highest_filled_state_shares": {"O": 0.94, "Si": 0.0, "Hf": 0.05, "Tc": 0.01, "B": 0.0}, "lowest_empty_state_shares": {"O": 0.46, "Si": 0.0, "Hf": 0.04, "Tc": 0.5, "B": 0.0}, "threshold_shift_V": 0.134, "largest_force_left_eV_per_angstrom": 0.211, "dopants": {"B": {"effective_coordination_number": 3.44, "oxygen_bond_angstrom": 1.414, "share_of_its_oxygens_on_Si": 0.57, "share_of_its_oxygens_on_Hf": 0.0}, "Tc": {"effective_coordination_number": 4.15, "oxygen_bond_angstrom": 1.743, "share_of_its_oxygens_on_Si": 0.07, "share_of_its_oxygens_on_Hf": 0.37}}, "Si_O_Si_bridges": 45, "oxygens_on_one_Si": 6, "O_O_bonds": 0}, "structure_from_the_learned_potentials": {"cell_angstrom": [10.5, 10.5, 32.0], "elements": "O O Si O Si Si Si O O O O Si O O O O O O O Si O Si O Si O Si Si O O Si O Si O O O O O Si O O Si O Si Si O O Si O O O O Si Si O O O Si O Si O O O O O O O O Si O Si Si O Hf O O Hf O Hf O O Hf O Hf O O O O O Hf Hf O O Hf O O O O Hf O O Hf O O O O O O O Hf Hf O O O O Hf O Hf O Hf Hf O O Hf Hf Hf O O Hf O O Hf O Hf O O O O Hf O Hf O O O O O O O Tc Tc O O O O Tc O O O O O Tc O O O O O O Tc B O O O O O O Tc B", "tags": "01110001101101101001010101101101101111000100010111111011000110001001110122111111122221211221121121211211112212212122222112221121222221112211212111111111111111111111111111111111", "positions_angstrom": [[1.367, 3.552, 9.154], [1.551, 5.274, 11.149], [6.811, 4.976, 9.671], [4.843, 4.57, 12.619], [2.68, 0.043, 7.359], [1.785, 3.06, 7.658], [7.221, 2.867, 6.043], [4.521, 9.766, 13.068], [8.867, 9.027, 11.012], [1.906, 1.447, 7.591], [6.326, 9.032, 11.362], [4.928, 8.614, 12.018], [5.672, 4.278, 8.746], [0.42, 9.341, 14.438], [5.126, 7.193, 12.777], [3.459, 10.0, 8.705], [2.779, 3.293, 13.456], [0.466, 3.497, 6.733], [2.461, 7.602, 8.684], [1.249, 2.796, 13.333], [6.526, 1.433, 5.642], [1.16, 9.288, 15.868], [8.234, 2.994, 7.395], [7.527, 9.845, 10.69], [9.153, 5.465, 6.665], [5.786, 5.816, 12.25], [7.864, 1.301, 12.857], [6.089, 9.77, 6.876], [7.615, 0.838, 11.306], [4.997, 0.74, 13.588], [8.081, 5.749, 8.983], [10.466, 8.948, 10.948], [0.88, 2.825, 11.731], [5.876, 3.805, 6.256], [1.044, 1.303, 13.866], [0.304, 7.46, 11.447], [5.979, 5.998, 10.636], [1.756, 3.74, 10.689], [10.291, 7.312, 7.978], [7.688, 7.738, 7.453], [4.943, 3.433, 7.566], [2.549, 10.039, 15.898], [8.811, 6.591, 7.786], [9.366, 3.856, 6.513], [3.839, 0.305, 6.211], [3.806, 8.443, 10.85], [5.399, 0.698, 6.608], [3.32, 3.359, 10.857], [9.572, 5.072, 11.918], [7.229, 5.408, 12.878], [1.262, 7.752, 16.287], [0.401, 5.982, 12.042], [8.169, 4.299, 12.131], [5.242, 8.067, 8.666], [7.508, 3.919, 10.688], [9.106, 0.462, 13.446], [3.756, 8.474, 9.237], [8.5, 3.417, 5.123], [6.584, 8.789, 8.043], [4.716, 1.86, 12.443], [0.844, 6.091, 13.61], [1.533, 9.385, 7.062], [3.312, 3.668, 7.356], [7.314, 9.8, 9.092], [6.607, 0.848, 13.773], [0.505, 9.265, 9.455], [5.182, 1.82, 7.798], [0.152, 0.042, 13.403], [8.224, 2.886, 12.925], [3.961, 3.271, 12.35], [1.046, 8.33, 8.241], [0.599, 10.059, 11.93], [8.456, 9.631, 25.342], [4.958, 0.566, 26.87], [7.16, 1.918, 20.968], [1.345, 0.133, 21.54], [1.469, 9.339, 23.188], [4.726, 5.264, 21.405], [7.664, 7.295, 20.863], [10.232, 6.593, 21.066], [10.138, 2.654, 22.783], [10.203, 5.499, 25.061], [1.451, 4.38, 25.346], [3.206, 0.243, 25.058], [3.204, 5.49, 25.052], [1.415, 1.575, 23.032], [10.206, 0.248, 25.05], [8.5, 4.094, 23.216], [1.415, 5.342, 21.582], [6.705, 6.966, 26.443], [1.453, 0.565, 26.871], [3.201, 9.316, 21.204], [9.192, 8.147, 19.726], [1.451, 3.007, 26.821], [1.682, 5.49, 18.528], [1.48, 4.11, 23.222], [4.95, 3.008, 26.825], [8.56, 5.375, 21.577], [3.203, 2.964, 24.864], [5.143, 0.236, 19.922], [6.772, 2.838, 22.677], [8.452, 5.818, 26.877], [0.143, 7.624, 18.423], [4.826, 4.035, 23.161], [8.083, 5.001, 19.419], [6.514, 9.748, 21.652], [10.204, 8.221, 24.864], [6.704, 8.22, 24.86], [6.868, 8.052, 22.688], [10.205, 6.969, 26.449], [4.955, 5.817, 26.866], [5.128, 6.875, 22.61], [10.206, 2.972, 24.863], [6.671, 4.573, 21.536], [3.206, 6.963, 26.439], [3.205, 8.216, 24.856], [10.206, 1.715, 26.444], [6.706, 0.247, 25.053], [6.706, 1.713, 26.448], [3.152, 2.704, 22.756], [8.57, 9.342, 23.098], [8.456, 0.565, 26.87], [1.455, 9.63, 25.342], [3.205, 1.713, 26.449], [10.234, 7.945, 22.792], [3.072, 6.535, 21.179], [8.454, 8.26, 26.816], [3.216, 7.919, 22.719], [4.954, 8.258, 26.814], [8.457, 3.007, 26.818], [4.954, 4.375, 25.346], [6.706, 5.494, 25.054], [8.455, 4.382, 25.348], [5.431, 7.53, 17.851], [4.151, 1.066, 14.907], [8.52, 6.754, 23.111], [1.457, 8.259, 26.815], [4.956, 9.629, 25.342], [4.72, 9.378, 23.182], [8.262, 0.378, 21.374], [1.457, 5.818, 26.872], [10.217, 4.091, 21.309], [6.7, 2.968, 24.867], [1.307, 2.259, 17.149], [8.524, 9.924, 19.609], [5.514, 5.8, 19.572], [1.312, 5.338, 15.82], [5.18, 7.939, 16.195], [0.432, 1.087, 17.957], [7.926, 7.367, 18.173], [6.65, 5.152, 17.111], [1.426, 6.774, 23.043], [3.873, 7.058, 15.627], [4.793, 2.522, 17.471], [10.485, 9.082, 21.119], [10.156, 1.228, 21.29], [5.053, 1.5, 22.66], [3.113, 1.216, 21.304], [0.417, 3.835, 14.25], [4.652, 0.051, 21.478], [9.724, 5.481, 17.282], [4.752, 3.004, 19.102], [3.055, 4.027, 21.219], [9.516, 1.818, 18.432], [4.142, 3.762, 16.538], [4.91, 9.692, 16.116], [6.943, 5.957, 18.534], [3.79, 0.218, 16.0], [8.405, 1.6, 23.137], [3.839, 0.981, 17.267], [6.554, 7.55, 15.312], [6.391, 2.266, 17.011], [1.32, 0.518, 19.331], [0.119, 10.152, 16.88], [0.71, 6.257, 17.366], [0.865, 5.105, 14.555]]}, "structure_after_r2SCAN": {"cell_angstrom": [10.5, 10.5, 32.0], "elements": "O O Si O Si Si Si O O O O Si O O O O O O O Si O Si O Si O Si Si O O Si O Si O O O O O Si O O Si O Si Si O O Si O O O O Si Si O O O Si O Si O O O O O O O O Si O Si Si O Hf O O Hf O Hf O O Hf O Hf O O O O O Hf Hf O O Hf O O O O Hf O O Hf O O O O O O O Hf Hf O O O O Hf O Hf O Hf Hf O O Hf Hf Hf O O Hf O O Hf O Hf O O O O Hf O Hf O O O O O O O Tc Tc O O O O Tc O O O O O Tc O O O O O O Tc B O O O O O O Tc B", "tags": "01110001101101101001010101101101101111000100010111111011000110001001110122111111122221211221121121211211112212212122222112221121222221112211212111111111111111111111111111111111", "positions_angstrom": [[1.367, 3.552, 9.154], [1.613, 5.192, 11.208], [6.821, 4.961, 9.66], [4.843, 4.549, 12.584], [2.68, 0.043, 7.359], [1.785, 3.06, 7.658], [7.221, 2.867, 6.043], [4.579, 9.734, 13.098], [8.894, 8.988, 11.007], [1.906, 1.447, 7.591], [6.357, 9.018, 11.363], [4.959, 8.598, 12.016], [5.672, 4.278, 8.746], [0.416, 9.309, 14.563], [5.175, 7.172, 12.76], [3.459, 10.0, 8.705], [2.8, 3.263, 13.475], [0.466, 3.497, 6.733], [2.461, 7.602, 8.684], [1.28, 2.745, 13.344], [6.526, 1.433, 5.642], [1.254, 9.262, 15.936], [8.234, 2.994, 7.395], [7.56, 9.816, 10.683], [9.153, 5.465, 6.665], [5.806, 5.786, 12.232], [7.941, 1.257, 12.848], [6.089, 9.77, 6.876], [7.684, 0.805, 11.302], [5.098, 0.678, 13.656], [8.081, 5.749, 8.983], [10.49, 8.89, 10.948], [0.9, 2.753, 11.744], [5.876, 3.805, 6.256], [1.127, 1.24, 13.882], [0.318, 7.371, 11.357], [5.999, 5.983, 10.627], [1.783, 3.665, 10.699], [10.291, 7.312, 7.978], [7.688, 7.738, 7.453], [4.943, 3.433, 7.566], [2.697, 9.863, 15.764], [8.811, 6.591, 7.786], [9.366, 3.856, 6.513], [3.839, 0.305, 6.211], [3.824, 8.455, 10.854], [5.399, 0.698, 6.608], [3.336, 3.231, 10.88], [9.59, 5.0, 11.85], [7.247, 5.354, 12.853], [1.251, 7.805, 16.602], [0.41, 5.918, 12.011], [8.183, 4.251, 12.095], [5.242, 8.067, 8.666], [7.505, 3.881, 10.66], [9.196, 0.447, 13.443], [3.756, 8.474, 9.237], [8.5, 3.417, 5.123], [6.584, 8.789, 8.043], [4.773, 1.84, 12.569], [0.74, 6.057, 13.608], [1.533, 9.385, 7.062], [3.312, 3.668, 7.356], [7.314, 9.8, 9.092], [6.712, 0.769, 13.778], [0.505, 9.265, 9.455], [5.182, 1.82, 7.798], [0.222, -0.029, 13.454], [8.259, 2.849, 12.905], [3.987, 3.222, 12.376], [1.046, 8.33, 8.241], [0.658, 9.911, 12.005], [8.16, 9.411, 25.658], [4.662, 0.347, 27.185], [6.86, 1.71, 21.306], [1.02, -0.029, 21.852], [1.211, 9.132, 23.461], [4.439, 5.072, 21.666], [7.357, 7.18, 21.222], [9.933, 6.456, 21.35], [9.838, 2.493, 23.095], [9.907, 5.279, 25.376], [1.155, 4.16, 25.662], [2.91, 0.023, 25.373], [2.908, 5.271, 25.367], [1.085, 1.385, 23.357], [9.91, 0.028, 25.365], [8.191, 3.914, 23.51], [1.11, 5.17, 21.89], [6.41, 6.747, 26.758], [1.158, 0.345, 27.186], [3.046, 9.111, 21.479], [8.851, 7.999, 19.968], [1.155, 2.788, 27.136], [1.14, 5.47, 18.603], [1.184, 3.91, 23.529], [4.654, 2.789, 27.14], [8.258, 5.216, 21.856], [2.907, 2.745, 25.18], [4.82, 0.154, 20.243], [6.494, 2.67, 22.984], [8.157, 5.599, 27.192], [-0.324, 7.662, 18.527], [4.544, 3.809, 23.445], [7.85, 4.983, 19.708], [6.178, 9.579, 21.932], [9.908, 8.002, 25.179], [6.408, 8.0, 25.175], [6.572, 7.837, 23.02], [9.909, 6.749, 26.764], [4.659, 5.598, 27.181], [4.835, 6.659, 22.903], [9.91, 2.752, 25.178], [6.38, 4.39, 21.808], [2.91, 6.744, 26.754], [2.909, 7.997, 25.171], [9.91, 1.496, 26.76], [6.41, 0.028, 25.368], [6.41, 1.494, 26.763], [2.836, 2.525, 23.072], [8.234, 9.158, 23.417], [8.16, 0.346, 27.186], [1.159, 9.411, 25.657], [2.909, 1.494, 26.764], [9.918, 7.76, 23.091], [2.773, 6.368, 21.489], [8.158, 8.041, 27.131], [2.919, 7.707, 23.044], [4.658, 8.039, 27.129], [8.161, 2.787, 27.133], [4.658, 4.156, 25.661], [6.41, 5.275, 25.37], [8.159, 4.163, 25.663], [4.955, 6.948, 17.688], [4.393, 0.924, 15.074], [8.218, 6.559, 23.438], [1.161, 8.039, 27.13], [4.66, 9.41, 25.657], [4.464, 9.135, 23.514], [8.02, 0.192, 21.688], [1.161, 5.598, 27.187], [9.917, 3.944, 21.628], [6.404, 2.749, 25.182], [1.449, 2.29, 17.844], [8.172, 9.769, 19.914], [5.209, 5.612, 19.817], [0.942, 5.398, 15.883], [5.042, 7.672, 16.112], [0.491, 0.997, 18.288], [7.411, 7.325, 18.478], [6.506, 4.864, 17.377], [1.115, 6.581, 23.354], [3.747, 7.123, 15.209], [4.636, 2.288, 17.745], [10.093, 8.96, 21.457], [9.873, 1.098, 21.566], [4.767, 1.258, 22.975], [2.821, 0.992, 21.699], [0.433, 3.777, 14.262], [4.41, -0.172, 21.812], [9.284, 5.676, 17.193], [4.346, 2.751, 19.361], [2.752, 3.846, 21.533], [9.48, 1.6, 18.628], [4.093, 3.515, 16.734], [4.999, 9.45, 16.284], [6.621, 5.782, 18.751], [3.921, 0.016, 16.072], [8.125, 1.415, 23.455], [3.794, 0.71, 17.382], [6.487, 7.223, 15.388], [6.291, 2.095, 17.524], [1.162, 0.209, 19.693], [0.372, 10.28, 16.968], [0.314, 6.325, 17.406], [0.712, 5.091, 14.572]]}, "run_times": ["melt and quench of 2 cells with the learned potential PET-MAD, 64 runs (176 atoms): 3,810 to 7,221 s each on 4 vCPUs (AMD EPYC).", "r²SCAN relaxation, 127 runs (176 atoms): 197 to 989 s each on 16 vCPUs (AMD EPYC, Intel Xeon).", "HSE06 single point, 3 runs (176 atoms): 1,290 to 1,454 s each on 16 vCPUs (AMD EPYC, Intel Xeon)."]}